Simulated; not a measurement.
{"property": "binding of a point defect to a dislocation", "host": "InP", "host_structure": "zinc-blende", "dislocation": "perfect 60° dislocation", "burgers_vector": "1/2⟨110⟩, 4.18 Å long", "line": "⟨110⟩", "glide_plane": "{111}", "core": "P core", "form": "glide set, with a 5/7 ring and a single period (rings as seen along the line)", "defect": "interstitial Be", "series": ["Interstitials at the perfect 60° dislocation (P core) in InP, by defect", "Interstitial Be at the dislocations of InP, by dislocation"], "definition": "The defect's energy in the perfect crystal less that at its best place found at the core, each over the same cell without it, so that a positive value means attraction. The defect is defined by the atoms added and removed, and may take any shape. The main value has the Fermi level 63% of the way up each method's own gap, which is about as near to the middle as the clean cores stay neutral in HSE06, and on each side the charge that HSE06 makes stable there, among those found. The cores' own bands keep their filling.", "cell": "A periodic cell of 576 atoms, 16.7 Å long along the line, has two straight dislocations of opposite sign. Each lies 20 Å from the nearest other, and the cell was strained to cancel its mean stress, except along the line. They were begun undissociated, and the cell is too small for widely split partials. The two cores are chemically unlike, and can carry opposite charges, which shifts each one's electrostatic potential. One dislocation takes the defect.", "method": "Plane-wave PAW DFT in our DFT code, at 0 K, with no vibrations or spin–orbit coupling. Every run has a cutoff of 330 eV (the middle of its fade, and below the program's default for many elements) and Gaussian smearing of 0.01 eV. r²SCAN relaxed the structures, at its own lattice. The values in HSE06 and a dielectric-dependent r²SCAN hybrid (10.3% exact exchange, which is 1/ε∞ in r²SCAN) are single points on those. Each supercell's energy follows our DFT code's search for lower electronic states, magnetic ones included. The reference is a perfect supercell of 576 atoms with the same length along the line. Forces are under 0.02 eV/Å, at the k-point (¼, ¼, ¼). Charged cells have Kumagai and Oba's correction, with r²SCAN's static permittivity (a mean of 12.7), and the two cells are aligned by the potential at the atoms farthest from the cores. A charge counts only where our own test finds its carriers bound to the defect, and not spread through the cell or along a core. A carrier that only a hybrid's own relaxation would trap is missed.", "search": "At the core the learned potential PET-MAD made 96 relaxations, from unlike hollows and other places and from random leaps. At each charge of the main search another learned potential relaxed 76 starts. In 88 more in all, the interstitial had changed places with a near atom. DFT relaxed 17 structures: the lowest of those, and at other charges its own lowest and some with a bond opened. The perfect crystal was searched likewise, with 6 in DFT.", "known_errors": "This kind of calculation missed its small check against measurements. In Si, r²SCAN binds neutral O 44% and neutral B 90% more strongly than measured, and neutral Au 53% more weakly, though measurements average over sites. A weaker check of sites, mostly against images of nitride alloys, passed with 9 of 10: in eight cases in GaN, AlN and diamond (four from one experiment) r²SCAN puts the solute on the observed side of the core, as its size alone would, and in GaN it picks the dislocation that gathers more Al, but not the one that gathers more Mg. Binding energies in other hosts, and the charge levels, are unchecked. In 15 repeats, a cell with 1.8 times the atoms changed r²SCAN's binding by 0.025 eV (3%) on average, and by up to 0.08 eV (20%) for a charged dopant in GaAs. In 5, a longer line changed it by 0.016 eV (1%) on average. In 29 random cases, two searches from different seeds, one twice as wide and neither with exchanges of atoms, gave main values within 0.05 eV in 25. For a vacancy and an interstitial in SiC they differed by 0.6 and 0.7 eV (19 and 66%). In 6 cases the energy at some charge differed by over 0.1 eV, so the other charges and the levels are less sure. On 67 bindings in 14 semiconductors, r²SCAN in VASP differed by 0.024 eV (2%) on average, and at most by 0.18 eV (43%), for Cu in InP. That leaves out five in which VASP ended in another spin state, and those in which it gave no value. In 58 tests of r²SCAN, PBEsol and RPBE on small cells, these settings gave forces within 0.5% of those at 600 eV with the default cores.", "charge": {"at_the_core": 0, "in_the_perfect_crystal": 2}, "binding_energy_eV": {"r²SCAN": 2.13, "HSE06": 2.12, "dielectric-dependent r²SCAN hybrid": 2.33}, "agreement": "All find attraction. They span 0.21 eV, or 10% of their mean size.", "by_charge": {"+2": {"r²SCAN at the core": "3 P at 2.05–2.17 Å, 0.0 μB", "r²SCAN in the perfect crystal": "3 P at 2.22 Å, 0.0 μB", "binding_eV": {"r²SCAN": 1.83, "HSE06": 1.88}}, "+1": {"r²SCAN at the core": "3 P at 2.09–2.10 Å, 1.0 μB", "r²SCAN in the perfect crystal": "3 P at 2.25 Å, 1.0 μB, and metastable, as freeing carriers to a band gains 0.12 eV"}, "0": {"r²SCAN at the core": "3 P at 2.09–2.14 Å, 0.0 μB", "r²SCAN in the perfect crystal": "leaves electrons in a band"}, "−2": {"r²SCAN at the core": "leaves electrons in a band", "r²SCAN in the perfect crystal": "not calculated"}}, "charge_levels": {"about": "Transitions between the charges that count, in eV above the perfect crystal's valence edge, so with no shallow, hydrogen-like ones. HSE06 has only the charges that r²SCAN makes stable, or nearly so, in or near its gap, at the core or in the crystal. The core's are given only within the window in which the clean core stays neutral, as judged by the clean array's bands and by opening or forming a bond to trap two carriers, with like trials of one.", "r²SCAN": {"crystal's_gap": 1.03, "in_the_perfect_crystal": "none found", "window": [0.53, 0.89], "at_the_core": "none found", "binding_eV_with_the_Fermi_level_at_the_window's_ends": [1.89, 2.61]}, "HSE06": {"crystal's_gap": 1.36, "in_the_perfect_crystal": "none found", "window": [0.81, 1.2], "at_the_core": "none found", "binding_eV_with_the_Fermi_level_at_the_window's_ends": [2.03, 2.81]}}, "by_place": {"about": "r²SCAN's binding at each unlike place that it relaxed, with the charge +2 there and in the perfect crystal.", "columns": ["x from the core's middle (Å)", "y", "the clean site's volume (% over the crystal's)", "nearest atoms", "binding (eV)"], "rows": [[0.7, 0.0, -2.6, "3 P at 2.05–2.17 Å", 1.83], [1.9, -0.2, -0.7, "3 P at 2.06–2.30 Å", 1.77], [0.4, 0.0, -2.3, "3 P at 2.02–2.27 Å", 1.6], [1.5, -2.8, -4.6, "4 P + 1 In at 2.13–2.66 Å", 1.35], [4.5, 0.0, -0.4, "2 P at 2.00 Å", 1.32]]}, "structures_in_r²SCAN": {"about": "Of the main states. Atoms are given in Å from the guest, with z along the line, and at the core y normal to {111}. The crystal's nearest neighbours are 2.56 Å apart. An interstitial's clean site is the six nearest atoms of the clean cell. A Löwdin charge depends on its basis, and suits only a comparison of the two places.", "clean_core": {"period_ang": 4.18, "in_8.35_ang_of_line": {"rings_of_3_4_5_or_7_atoms": {"5": 2, "7": 6}, "atoms_without_their_four_usual_neighbours": {"P bonded to 2 In and 1 P": 2, "P bonded to 3 In and 1 P": 2}}, "shortest_and_longest_bonds_ang": {"In–P": [2.49, 2.72], "P–P": [2.21, 2.21]}, "least_and_greatest_bond_angle_deg": [83, 136]}, "at_the_core": {"ang_from_the_core's_middle": 0.3, "side": "level with its middle", "clean_site's_Voronoi_volume_percent_over_the_crystal's": -2.3, "electron's_potential_energy_at_the_clean_site_over_the_far_atoms'_eV": 0.13, "nearest_atoms": "3 P at 2.09–2.14 Å", "host_atoms_that_moved_over_0.3_bonds": 1, "Lowdin_charge_e": 1.38, "moment_added_to_the_cell_muB": 0.0, "atoms": ["Be 0.00 0.00 0.00", "P -1.97 -0.05 0.67", "P 1.04 0.02 1.81", "P 0.55 -0.07 -2.07", "In -1.13 1.05 2.81", "In -2.72 1.09 -1.39", "In -2.19 -2.55 0.52", "In 1.24 -2.56 -1.90", "P -1.38 -0.09 -3.20", "In 1.29 -2.44 2.26", "In 3.22 1.06 1.41", "P -1.05 -3.51 -1.56", "P -1.62 3.49 -1.21", "In 2.80 0.93 -2.85", "P 2.45 -3.34 0.16", "P 4.21 0.13 -0.72", "P -1.01 -3.39 2.56", "P 2.46 3.54 1.09", "In 1.01 4.23 -1.03"]}, "in_the_perfect_crystal": {"nearest_atoms": "3 P at 2.22 Å", "host_atoms_that_moved_over_0.3_bonds": 0, "Lowdin_charge_e": 1.46, "moment_added_to_the_cell_muB": 0.0, "charge_correction_eV": 0.22, "atoms": ["Be 0.00 0.00 0.00", "P 1.92 0.99 -0.51", "P -0.30 -2.14 -0.51", "P -1.41 0.99 1.40", "In 2.28 -1.61 -0.56", "In 0.98 2.07 1.70", "In -1.63 -1.61 1.70", "P -1.55 1.10 -2.69", "In 0.85 1.96 -2.70", "In -1.56 -1.46 -2.70", "In -2.77 1.96 -0.62", "P -0.30 -2.37 3.69", "P 2.13 1.07 3.69", "P 3.35 -2.37 1.59", "In 2.11 -1.49 3.65"]}}, "run_times": ["r²SCAN relaxation of the host alone in the dipole's cell, with a search for lower electronic states, in our DFT code (576 atoms): 53 s on one H200.", "a search of a defect's sites and shapes, with the learned potential PET-MAD, 2 runs (576 atoms): 192 to 279 s each on 16 vCPUs (Intel Xeon).", "r²SCAN relaxation of the defect in the dipole's cell, with a search for lower electronic states, in our DFT code, 17 runs (577 atoms): 54 to 179 s each on one H100.", "relaxations with a learned potential, and not DFT, 11 runs (577 atoms): 6 to 20 s each on one shared H100.", "r²SCAN relaxation of the host after the guest has left, in the dipole's cell, with a search for lower electronic states, in our DFT code, 2 runs (576 atoms): 60 to 72 s each on one H100.", "HSE06 single point of the defect in the dipole's cell, with a search for lower electronic states, in our DFT code, 2 runs (577 atoms): 124 to 126 s each on one H100.", "HSE06 single point of the host alone in the dipole's cell, with a search for lower electronic states, in our DFT code (576 atoms): 116 s on one H100.", "r²SCAN relaxation of carriers that the clean core traps, in the dipole's cell, with a search for lower electronic states, in our DFT code (576 atoms): 379 s on one H200.", "HSE06 single point of carriers that the clean core traps, in the dipole's cell, with a search for lower electronic states, in our DFT code (576 atoms): 240 s on one H200.", "r²SCAN relaxation of carriers that the clean core traps, in the dipole's cell, with a search for lower electronic states, in our DFT code, 7 runs (576 atoms): 55 to 415 s each on one H100.", "HSE06 single point of carriers that the clean core traps, in the dipole's cell, with a search for lower electronic states, in our DFT code, 2 runs (576 atoms): 127 to 142 s each on one H100.", "dielectric-dependent r²SCAN hybrid single point of the defect in the dipole's cell, with a search for lower electronic states, in our DFT code (577 atoms): 165 s on one H100.", "dielectric-dependent r²SCAN hybrid single point of the host alone in the dipole's cell, with a search for lower electronic states, in our DFT code (576 atoms): 153 s on one H100.", "r²SCAN relaxation of the host alone in the perfect supercell, with a search for lower electronic states, in our DFT code (576 atoms): 46 s on one H100.", "r²SCAN relaxation of the defect in the perfect supercell, with a search for lower electronic states, in our DFT code, 6 runs (577 atoms): 51 to 409 s each on one H100.", "HSE06 single point of the defect in the perfect supercell, with a search for lower electronic states, in our DFT code, 2 runs (577 atoms): 123 to 148 s each on one H100.", "HSE06 single point of the host alone in the perfect supercell, with a search for lower electronic states, in our DFT code (576 atoms): 111 s on one H200.", "dielectric-dependent r²SCAN hybrid single point of the defect in the perfect supercell, with a search for lower electronic states, in our DFT code (577 atoms): 166 s on one H100.", "dielectric-dependent r²SCAN hybrid single point of the host alone in the perfect supercell, with a search for lower electronic states, in our DFT code (576 atoms): 148 s on one H200."]}